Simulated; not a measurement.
{"formula": "C18H16N6", "space_group": "P2_1/c", "property": "refractive index and optical absorption", "method": {"name": "r²SCAN+rVV10 by independent particles, moved to HSE06's gap, without excitons, local fields, phonons or spin–orbit coupling", "program": "dft", "known_error": "In our tests on three crystals of molecules or rare-gas atoms the refractive index was 6 to 9% too high, partly because their relaxed cells are denser than the measured ones."}, "notes": ["Local fields, which are strong in a molecule or a molecular ion, would lower the index most along its bonds, and can halve the birefringence.", "The onsets rest on HSE06's gap, which is too narrow in such crystals, and leave out excitons, which lower a real edge and so take back much of that error, or reverse it. In our two tests, that gap lay 0.3 and 0.4 eV above the measured edge of absorption.", "Coordinates of k are in the reciprocal axes of the conventional cell.", "The remaining notes are on the crystal's structure and ground state.", "In a crystal of molecules, the gap in r²SCAN+rVV10 was typically 35 to 45% narrower than by G₀W₀ in our tests."], "structure": {"cell": {"a": 5.078, "b": 16.621, "c": 9.003, "beta": 98.18}, "sites": [["C", "4e", 0.0791, 0.1029, 0.0306], ["C", "4e", 0.0758, 0.6616, 0.2567], ["C", "4e", 0.0941, 0.1079, 0.186], ["C", "4e", 0.0945, 0.0308, 0.5277], ["C", "4e", 0.1026, 0.6509, 0.5587], ["C", "4e", 0.2538, 0.7061, 0.3556], ["C", "4e", 0.2884, 0.0563, 0.2855], ["C", "4e", 0.3153, 0.1192, 0.669], ["C", "4e", 0.4059, 0.1235, 0.5328], ["H", "4e", 0.0719, 0.6697, 0.137], ["H", "4e", 0.115, 0.6473, 0.6799], ["H", "4e", 0.2049, 0.062, 0.9781], ["H", "4e", 0.2547, 0.5067, 0.7556], ["H", "4e", 0.3916, 0.7465, 0.3114], ["H", "4e", 0.3775, 0.1539, 0.7694], ["H", "4e", 0.4922, 0.0715, 0.27], ["H", "4e", 0.4524, 0.6624, 1.0103], ["N", "4e", 0.124, 0.0613, 0.6655], ["N", "4e", 0.2674, 0.0664, 0.4436], ["N", "4e", 0.2695, 0.7019, 0.5046]], "relaxed_in": "r²SCAN+rVV10", "starting_structure": "a measured one from the Crystallography Open Database"}, "values": {"refractive_index_at_long_wavelengths": 1.8, "electronic_permittivity": 3.22, "refractive_index_at_589_nm": 1.85, "refractive_index_at_589_nm_by_polarisation": {"along b": 1.81, "along a": 1.81, "perpendicular to the ab plane": 1.92}, "birefringence_at_long_wavelengths": 0.115, "birefringence_at_589_nm": 0.109, "abbe_number": 19, "onset_of_direct_absorption_at_1_per_μm_eV": 4.15, "onset_above_band_gap_eV": 0.1, "onset_of_direct_absorption_at_10_per_μm_eV": 4.16, "direct_absorption_at_589_nm_per_μm": 0, "efficiency_of_an_ideal_solar_cell_0.5_μm_thick_by_direct_absorption_percent": 0.0}, "ground_state": {"method": "r²SCAN+rVV10", "program": "dft", "energy_above_hull_meV_per_atom": 214, "magnetic_order": "none"}, "notes_on_the_results": {"notes": ["Every transition is moved up by 0.77 eV, which makes the least direct gap 4.15 eV, as in HSE06. The band gap in HSE06 is 4.05 eV, and without phonons nothing is absorbed between the two.", "The transition across r²SCAN+rVV10's least direct gap, at a point near k = (0.37, 0.08, 0.04), is weak: its Kane energy 2|p|²/m is 0.64 eV, as a mean over polarisations. That is summed over the 2 transitions within about 0.03 eV of the lowest. The first transition at that point whose mean Kane energy is 1 eV or more lies 0.37 eV higher. But absorption is strong just above that gap, so the transition across the least direct gap doesn't describe the edge.", "The polarisations' onsets lie close together: their spread, from where one reaches 1 per μm to where all do, is 0.02 eV.", "Up to 11 eV, the mean ε₂, smoothed by 0.1 eV, has peaks of 4.6 at 4.4 eV, 6.2 at 6.3 eV, 1.2 at 8.1 eV and 1.5 at 9.9 eV."]}, "run_times": {"this_property": ["HSE06 single point with band energies (80 atoms, 8 k-points, bands at 6 k-points): 49 s on 32 vCPUs (Intel Xeon).", "r²SCAN+rVV10 single point with independent-particle optics (80 atoms, 24 k-points, 12-point k-mesh for the optics, 305 bands, k·p interpolation between the k-points): 40 s on 16 vCPUs (Intel Xeon).", "r²SCAN+rVV10 single point with independent-particle optics (80 atoms, 24 k-points, 1 k-point for the optics, 110 empty bands): 44 s on 16 vCPUs (Intel Xeon).", "Together these used 49 vCPU-minutes."]}}